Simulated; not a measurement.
{"formula": "Gd3BiO7", "space_group": "Cmcm", "property": "Raman spectrum", "method": {"name": "harmonic modes at Γ, from force constants by displacements in r²SCAN, and Raman tensors by perturbation theory in PBEsol, with Placzek's formula for a powder's areas at 532 nm and 300 K, off resonance", "program": "The DFT code, with our own scripts for the modes, their symmetries and their areas", "known_error": "In our tests on 11 magnets with a gap, ten of them with a U, half of 62 measured Raman lines were met within 1.2%, and nine in ten within 3.8%."}, "notes": ["Strongest means of largest area. Widths aren't calculated, and a narrow line may stand taller.", "At third order the DFT code takes a magnet only in a GGA without a U, whose gap is usually far too narrow, and the response may then be several times too large. So the lines' areas, the permittivity and any longitudinal frequency are unsettled, and nothing that rests on them counts as a value.", "Only a few kinds of bond are examined in naming a mode's motion, so it may also stretch others.", "The magnetic order has less symmetry than the atoms, and the modes are averaged over its domains, so any splitting that it causes is left out.", "Scattering by magnons is left out.", "The vibrations are calculated without spin–orbit coupling, which can shift them with such heavy atoms.", "The remaining notes are on the crystal's structure and ground state.", "The gap in r²SCAN is typically 20 to 30% too narrow, by our tests.", "r²SCAN can choose the wrong magnetic order, or give one to a crystal that really has none."], "caution": "Some of these results are doubtful; see the notes after them.", "values": {"lines_allowed_by_symmetry": 27, "strongest_line_cm-1": null, "strongest_line_percent_of_area": null, "strongest_line_efficiency_1e-9_per_cm_per_sr": null, "total_efficiency_1e-9_per_cm_per_sr": null, "lines": [{"frequency_cm-1": 101, "symmetry": "B1g", "area_percent_of_strongest": null, "kinetic_energy_and_motion": "Gd 96%"}, {"frequency_cm-1": 119, "symmetry": "B1g", "area_percent_of_strongest": null, "kinetic_energy_and_motion": "Gd 90%"}, {"frequency_cm-1": 124, "symmetry": "B2g", "area_percent_of_strongest": null, "kinetic_energy_and_motion": "Gd 71%, O 29%"}, {"frequency_cm-1": 131, "symmetry": "Ag", "area_percent_of_strongest": null, "kinetic_energy_and_motion": "Gd 95%"}, {"frequency_cm-1": 162, "symmetry": "B3g", "area_percent_of_strongest": null, "kinetic_energy_and_motion": "Gd 97%"}, {"frequency_cm-1": 177, "symmetry": "Ag", "area_percent_of_strongest": null, "kinetic_energy_and_motion": "Gd 95%"}, {"frequency_cm-1": 185, "symmetry": "B2g", "area_percent_of_strongest": null, "kinetic_energy_and_motion": "O 73%, Gd 27%"}, {"frequency_cm-1": 186, "symmetry": "B1g", "area_percent_of_strongest": null, "kinetic_energy_and_motion": "O 90%"}, {"frequency_cm-1": 246, "symmetry": "B1g", "area_percent_of_strongest": null, "kinetic_energy_and_motion": "O 100%"}, {"frequency_cm-1": 274, "symmetry": "B3g", "area_percent_of_strongest": null, "kinetic_energy_and_motion": "O 100%"}, {"frequency_cm-1": 282, "symmetry": "Ag", "area_percent_of_strongest": null, "kinetic_energy_and_motion": "O 92%"}, {"frequency_cm-1": 304, "symmetry": "Ag", "area_percent_of_strongest": null, "kinetic_energy_and_motion": "O 99%"}, {"frequency_cm-1": 312, "symmetry": "B3g", "area_percent_of_strongest": null, "kinetic_energy_and_motion": "O 100%"}, {"frequency_cm-1": 340, "symmetry": "Ag", "area_percent_of_strongest": null, "kinetic_energy_and_motion": "O 100%"}, {"frequency_cm-1": 342, "symmetry": "B2g", "area_percent_of_strongest": null, "kinetic_energy_and_motion": "O 99%"}, {"frequency_cm-1": 345, "symmetry": "B3g", "area_percent_of_strongest": null, "kinetic_energy_and_motion": "O 100%"}, {"frequency_cm-1": 363, "symmetry": "B1g", "area_percent_of_strongest": null, "kinetic_energy_and_motion": "O 97%"}, {"frequency_cm-1": 408, "symmetry": "Ag", "area_percent_of_strongest": null, "kinetic_energy_and_motion": "O 100%"}, {"frequency_cm-1": 431, "symmetry": "B1g", "area_percent_of_strongest": null, "kinetic_energy_and_motion": "O 99%"}, {"frequency_cm-1": 434, "symmetry": "B3g", "area_percent_of_strongest": null, "kinetic_energy_and_motion": "O 98%"}, {"frequency_cm-1": 454, "symmetry": "B1g", "area_percent_of_strongest": null, "kinetic_energy_and_motion": "O 100%"}, {"frequency_cm-1": 503, "symmetry": "Ag", "area_percent_of_strongest": null, "kinetic_energy_and_motion": "O 100%"}, {"frequency_cm-1": 555, "symmetry": "B2g", "area_percent_of_strongest": null, "kinetic_energy_and_motion": "O 100%; stretches Bi–O"}, {"frequency_cm-1": 574, "symmetry": "B3g", "area_percent_of_strongest": null, "kinetic_energy_and_motion": "O 100%; stretches Bi–O"}, {"frequency_cm-1": 630, "symmetry": "B1g", "area_percent_of_strongest": null, "kinetic_energy_and_motion": "O 100%; stretches Bi–O"}, {"frequency_cm-1": 643, "symmetry": "Ag", "area_percent_of_strongest": null, "kinetic_energy_and_motion": "O 100%; stretches Bi–O"}, {"frequency_cm-1": 696, "symmetry": "B3g", "area_percent_of_strongest": null, "kinetic_energy_and_motion": "O 99%; stretches Bi–O"}], "optical_modes_by_where_symmetry_allows_them": {"Raman": "8Ag + 8B1g + 4B2g + 7B3g", "infrared": "10B1u + 11B2u + 9B3u", "neither Raman nor infrared": "6Au"}, "mean_electronic_permittivity_in_PBEsol": null}, "structure": {"cell": {"a": 7.6, "b": 10.774, "c": 7.704}, "sites": [["Gd", "4a", 0, 0, 0], ["Gd", "8g", 0.2342, 0.2648, 0.25], ["Bi", "4b", 0, 0.5, 0], ["O", "4c", 0, 0.1366, 0.25], ["O", "4c", 0, 0.4202, 0.25], ["O", "4c", 0, 0.8698, 0.25], ["O", "16h", 0.2052, 0.3744, 0.5298]], "relaxed_in": "r²SCAN", "starting_structure": "a guess, made by putting other elements into another crystal's structure, and relaxing or resizing it with learned potentials"}, "ground_state": {"method": "r²SCAN", "program": "dft", "energy_above_hull_meV_per_atom": 7, "magnetic_order": "antiferromagnetic", "kind_of_order_is_decided_in_this_method": false}, "notes_on_the_results": {"notes": ["By the unsettled areas, the line of largest area, at 643 cm⁻¹ and of symmetry Ag, has an efficiency of 4308 × 10⁻⁹ per cm and steradian, and 58% of the area of all the lines. Together, they have 7447 × 10⁻⁹ per cm and steradian.", "In the vibration at 643 cm⁻¹, with the largest move of an atom taken as 0.1 Å, the first-order changes of length include 0.00 to +0.10 Å for Bi–O (2.08 to 2.11 Å long, and changing most at 2.08) and −0.08 to 0.00 Å for Gd–O (2.25 to 2.63 Å long, and changing most at 2.31).", "For the three strongest lines by the unsettled areas, the sites with at least 15% of the kinetic energy are: O4 (100%) in the Ag line at 643 cm⁻¹; O4 (86%) in the Ag line at 340 cm⁻¹; O2 (65%) and O4 (26%) in the Ag line at 408 cm⁻¹. An element's sites are numbered in the structure's order.", "With a least direct gap of only 1.56 eV in PBEsol, the Raman strengths are rough, and in our test a gap of 1.2 eV gave ZnO the wrong strongest line. They grow fast as a gap narrows, so any error in the gap shows in them, and a laser of 2.33 eV that is near the real gap, or above it, gives other strengths, by resonance.", "A separate calculation of its harmonic spectrum, by frozen waves, found no imaginary mode at its own wavevectors.", "The remaining notes are on the crystal's structure and ground state.", "The crystal lies 7 meV per atom above another structure of this formula, one built by analogy with a form of Gd₃TaO₇, in space group P-1.", "The magnetic order is undecided, since the lowest states are too close to rank with confidence."]}, "run_times": {"this_property": ["r²SCAN finite-difference Γ-point phonons with their ground state (22 atoms, 48 k-points, spin-polarised): 37 min on 16 vCPUs (AMD EPYC).", "PBEsol single point (22 atoms, 36 k-points, spin-polarised): 20 s on 4 vCPUs (AMD EPYC).", "PBEsol single point (22 atoms, 128 k-points, spin-polarised): 21 s on 16 vCPUs (AMD EPYC).", "PBEsol DFPT Raman tensors and χ⁽²⁾ with their ground state (22 atoms, 48 k-points, 6×6×6 k-mesh for the field's response in a reduced basis, spin-polarised): 70 min on 16 vCPUs (AMD EPYC).", "PBEsol single point with band energies, 2 runs (22 atoms, 128 k-points, spin-polarised): 18 s (bands at 10 k-points) and 39 s (bands at 74 k-points) on 16 vCPUs (AMD EPYC).", "Together these used 29 vCPU-hours."]}}